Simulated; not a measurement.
{"material": "amorphous SiO₂/largely crystalline HfO₂ with an oxide layer of 50% Be and 50% Ge", "family": "dipole layers between amorphous silica and largely crystalline hafnia", "design": {"dopant": "Be", "codopant": "Ge", "share": 50}, "added_cations_1e14_per_cm2": {"Be": 3.63, "Ge": 3.63}, "method": "Learned potentials made this structure. NEP89 quenched the two films, and PET-MAD relaxed them, and then, with every mass set to 25 u, melted the middle of the stack at 5000 K, held it at 3200 K for 4.5 ps, cooled it to 1400 K in 9 ps and then to 100 K, and relaxed it. r²SCAN at 500 eV (PAW, Γ point, dipole correction) then relaxed it for up to 12 steps, towards 0.12 eV/Å. Atoms tagged 0 stayed where the potentials put them, and those tagged 2 moved as one body. The undoped stacks' and crystalline oxides' values were calculated beforehand in the DFT code, with the same PAW files. A threshold shift is the vacuum step of a blank, which is the same stack with a layer of HfO₂, less this stack's.", "check_against_measurements": "This method missed its check: for six elements, differences between mean shifts were 0.32 V off, where 0.25 was allowed and predicting no change gives 0.44. That supports a large change's direction, and not its size. The other quantities are unchecked. No measured shift was compared for Be. No measured shift was compared for Ge.", "limits": "There is no silicon channel, gate metal or fixed charge, and the layer was put at the interface by hand. The potentials have no explicit long-range electrostatics. PET-MAD's energies favour large dipoles more than r²SCAN's do, so it probably exaggerates differences between layers. The slab's free faces can set its gap. The melt's height is fixed by an assumed volume for each oxide, which the added thickness mostly repeats.", "note": "This is one small glass. Its step scatters from glass to glass by 0.6 to 1.2 V, depending on the layer, so only the mean of many is a prediction. A state's shares are as the DFT code divides it among the atoms, and another division would give other shares.", "zero_of_the_shifts": "The blank only adds HfO₂ to HfO₂, which should shift nothing, yet its vacuum step lies 0.26 ± 0.05 V from that of the stack with no layer, for an unknown cause. So the zero of these shifts is unsure by about that much, and those from the blank were mostly more negative than the measured ones.", "threshold_shift_of_all_cells_V": {"mean": 0.158, "standard_error": 0.072, "cells": 126, "mean_from_the_stack_with_no_layer": 0.423}, "r2SCAN": {"vacuum_step_hafnia_less_silica_eV": -0.23, "slab_gap_eV": 3.711, "highest_filled_state_shares": {"O": 0.93, "Si": 0.0, "Hf": 0.03, "Be": 0.03, "Ge": 0.0}, "lowest_empty_state_shares": {"O": 0.57, "Si": 0.01, "Hf": 0.16, "Be": 0.01, "Ge": 0.26}, "threshold_shift_V": -0.654, "largest_force_left_eV_per_angstrom": 0.057, "dopants": {"Be": {"effective_coordination_number": 3.17, "oxygen_bond_angstrom": 1.566, "share_of_its_oxygens_on_Si": 0.08, "share_of_its_oxygens_on_Hf": 0.92}, "Ge": {"effective_coordination_number": 3.87, "oxygen_bond_angstrom": 1.763, "share_of_its_oxygens_on_Si": 0.13, "share_of_its_oxygens_on_Hf": 0.73}}, "Si_O_Si_bridges": 43, "oxygens_on_one_Si": 9, "O_O_bonds": 0}, "structure_from_the_learned_potentials": {"cell_angstrom": [10.5, 10.5, 28.0], "elements": "O Si O O O O Si O O O Si O O Si O O Si Si Si O O Si O O O Si Si O Si O O O Si O O Si Si O O Si O Si O Si O O O O Si Si O O Si O O Si O O Si O O O O O O O Si O O O Si O O O Hf O O O O O Hf O O Hf O O Hf O O O Hf O O O Hf O O O Hf O Hf O O O O O O O O O O O Hf O O Hf Hf Hf O O Hf O O Hf Hf Hf Hf Hf Hf Hf O O O Hf Hf Hf O O O O O O Hf O O Be Be Be O O O Be O Ge Ge O Ge O O O O O O Ge", "tags": "01001000101100110111010010110011010010011000100000010010000101110110111111221222111211221221211221211122211212222211212222212122211111112111121211111111111111111111", "positions_angstrom": [[7.891, 5.193, 6.242], [9.244, 1.901, 10.387], [6.822, 0.282, 7.972], [1.609, 0.13, 7.923], [1.62, 2.214, 10.141], [0.536, 1.276, 5.801], [8.693, 3.921, 6.906], [8.406, 7.182, 7.944], [3.818, 8.949, 12.1], [0.491, 7.145, 7.836], [8.754, 4.651, 10.007], [7.78, 1.881, 9.748], [2.058, 3.404, 5.292], [9.74, 7.282, 8.882], [9.902, 5.955, 10.004], [7.05, 8.828, 9.857], [4.563, 2.6, 8.181], [3.678, 8.873, 13.728], [1.018, 5.95, 10.955], [7.303, 5.087, 10.48], [5.439, 8.671, 7.676], [10.134, 8.521, 11.494], [3.94, 5.146, 5.154], [1.858, 6.798, 5.563], [1.064, 4.779, 11.984], [4.308, 0.776, 5.852], [5.815, 5.592, 11.049], [8.64, 8.016, 11.881], [6.03, 9.64, 8.826], [7.02, 7.79, 5.769], [6.641, 9.567, 12.444], [2.631, 0.083, 10.5], [7.302, 1.797, 8.238], [9.978, 8.572, 9.821], [4.41, 7.724, 5.408], [0.564, 7.515, 6.24], [7.104, 8.391, 11.444], [9.622, 7.086, 5.612], [4.414, 2.258, 5.104], [3.022, 1.669, 10.701], [0.804, 7.39, 11.649], [1.221, 1.483, 8.725], [6.127, 2.892, 8.279], [3.434, 6.524, 5.89], [5.21, 4.586, 12.151], [3.928, 3.719, 7.226], [5.436, 10.142, 5.495], [4.317, 1.161, 7.444], [8.194, 6.815, 6.363], [3.628, 3.622, 5.638], [8.135, 2.38, 6.954], [3.442, 1.976, 12.187], [0.884, 2.815, 6.222], [3.536, 6.479, 7.5], [10.134, 1.298, 9.16], [1.424, 10.497, 6.301], [8.848, 4.271, 8.467], [2.868, 0.084, 5.564], [5.616, 8.594, 6.059], [9.484, 3.476, 10.815], [0.703, 9.109, 5.982], [6.176, 7.066, 11.65], [2.121, 5.866, 9.785], [4.943, 10.132, 9.889], [10.112, 3.799, 6.133], [4.067, 2.398, 9.69], [3.475, 6.552, 9.134], [1.507, 2.741, 7.738], [4.786, 5.824, 9.782], [7.459, 6.678, 14.59], [3.677, 9.362, 10.57], [3.352, 8.094, 9.628], [4.394, 7.48, 14.119], [7.875, 3.538, 15.533], [10.204, 0.644, 21.367], [8.457, 10.027, 21.08], [10.243, 0.823, 19.206], [6.705, 9.705, 22.892], [8.455, 7.304, 20.888], [8.452, 2.054, 20.881], [0.743, 4.053, 13.869], [1.642, 2.391, 17.458], [8.222, 0.657, 17.068], [4.954, 8.558, 22.469], [2.722, 10.228, 16.588], [7.075, 3.26, 18.294], [1.453, 8.56, 22.473], [1.453, 4.781, 21.083], [5.173, 0.782, 16.99], [4.953, 10.028, 21.077], [8.453, 3.305, 22.467], [1.783, 6.953, 16.771], [8.454, 4.779, 21.08], [9.856, 5.407, 14.236], [5.614, 6.259, 14.972], [3.205, 2.013, 22.836], [3.208, 7.264, 22.845], [2.782, 4.226, 14.184], [6.704, 5.893, 21.371], [3.284, 0.864, 19.187], [1.267, 8.772, 15.991], [3.169, 6.235, 19.221], [4.951, 4.78, 21.081], [6.7, 7.265, 22.84], [6.703, 2.013, 22.834], [4.175, 3.515, 17.789], [0.938, 4.066, 15.913], [4.95, 7.305, 20.885], [8.098, 8.513, 18.212], [4.951, 2.054, 20.88], [10.2, 2.011, 22.839], [1.453, 10.029, 21.08], [3.203, 0.644, 21.365], [1.45, 7.307, 20.89], [8.505, 5.85, 17.025], [8.524, 1.712, 18.742], [8.455, 8.557, 22.471], [4.364, 3.167, 13.446], [3.202, 9.706, 22.893], [1.45, 2.056, 20.883], [4.952, 3.305, 22.466], [10.205, 9.704, 22.896], [10.201, 7.262, 22.849], [1.404, 7.075, 18.661], [10.203, 5.895, 21.374], [1.551, 0.466, 18.113], [1.452, 3.307, 22.469], [6.705, 0.642, 21.365], [3.202, 5.895, 21.373], [6.619, 9.807, 17.519], [6.723, 9.303, 15.637], [3.585, 1.998, 15.211], [6.701, 0.769, 19.215], [2.931, 3.487, 16.249], [5.006, 6.886, 18.677], [4.921, 1.928, 18.635], [6.703, 4.453, 22.894], [9.56, 3.26, 17.757], [5.16, 8.733, 18.347], [10.039, 6.301, 19.171], [6.874, 6.141, 19.237], [10.203, 4.452, 22.896], [6.541, 0.018, 14.136], [3.202, 4.453, 22.896], [6.113, 2.033, 13.992], [0.422, 3.219, 17.055], [3.909, 0.499, 15.843], [9.257, 0.243, 15.981], [0.135, 9.757, 12.404], [2.159, 8.845, 14.232], [8.986, 1.092, 11.73], [6.556, 3.205, 14.925], [9.91, 7.964, 15.573], [8.092, 4.103, 17.13], [8.412, 7.001, 18.902], [4.48, 10.153, 14.412], [9.906, 0.706, 13.154], [0.199, 0.022, 16.367], [8.744, 0.323, 14.427], [5.212, 6.316, 16.832], [5.377, 4.252, 14.947], [0.326, 2.109, 13.579], [1.174, 8.947, 18.34], [9.039, 6.52, 15.283]]}, "structure_after_r2SCAN": {"cell_angstrom": [10.5, 10.5, 28.0], "elements": "O Si O O O O Si O O O Si O O Si O O Si Si Si O O Si O O O Si Si O Si O O O Si O O Si Si O O Si O Si O Si O O O O Si Si O O Si O O Si O O Si O O O O O O O Si O O O Si O O O Hf O O O O O Hf O O Hf O O Hf O O O Hf O O O Hf O O O Hf O Hf O O O O O O O O O O O Hf O O Hf Hf Hf O O Hf O O Hf Hf Hf Hf Hf Hf Hf O O O Hf Hf Hf O O O O O O Hf O O Be Be Be O O O Be O Ge Ge O Ge O O O O O O Ge", "tags": "01001000101100110111010010110011010010011000100000010010000101110110111111221222111211221221211221211122211212222211212222212122211111112111121211111111111111111111", "positions_angstrom": [[7.891, 5.193, 6.242], [9.262, 1.903, 10.371], [6.822, 0.282, 7.972], [1.609, 0.13, 7.923], [1.619, 2.158, 10.161], [0.536, 1.276, 5.801], [8.693, 3.921, 6.906], [8.406, 7.182, 7.944], [4.052, 8.888, 12.044], [0.491, 7.145, 7.836], [8.813, 4.657, 9.998], [7.786, 1.876, 9.753], [2.058, 3.404, 5.292], [9.74, 7.282, 8.882], [9.962, 5.943, 9.976], [7.053, 8.803, 9.831], [4.563, 2.6, 8.181], [3.958, 8.837, 13.673], [1.108, 5.91, 10.908], [7.373, 5.14, 10.42], [5.439, 8.671, 7.676], [10.229, 8.488, 11.441], [3.94, 5.146, 5.154], [1.858, 6.798, 5.563], [1.221, 4.713, 11.893], [4.308, 0.776, 5.852], [5.896, 5.612, 10.993], [8.736, 7.975, 11.813], [6.03, 9.64, 8.826], [7.02, 7.79, 5.769], [6.814, 9.578, 12.394], [2.667, 0.06, 10.58], [7.302, 1.797, 8.238], [10.029, 8.583, 9.781], [4.41, 7.724, 5.408], [0.564, 7.515, 6.24], [7.195, 8.369, 11.415], [9.622, 7.086, 5.612], [4.414, 2.258, 5.104], [3.04, 1.655, 10.723], [0.881, 7.344, 11.596], [1.221, 1.483, 8.725], [6.127, 2.892, 8.279], [3.434, 6.524, 5.89], [5.327, 4.529, 12.019], [3.928, 3.719, 7.226], [5.436, 10.142, 5.495], [4.317, 1.161, 7.444], [8.194, 6.815, 6.363], [3.628, 3.622, 5.638], [8.135, 2.38, 6.954], [3.521, 2.007, 12.176], [0.884, 2.815, 6.222], [3.536, 6.479, 7.5], [10.125, 1.325, 9.111], [1.424, 10.497, 6.301], [8.848, 4.271, 8.467], [2.868, 0.084, 5.564], [5.616, 8.594, 6.059], [9.511, 3.472, 10.808], [0.703, 9.109, 5.982], [6.275, 7.048, 11.672], [2.189, 5.852, 9.724], [4.956, 10.179, 9.861], [10.112, 3.799, 6.133], [4.041, 2.396, 9.673], [3.526, 6.578, 9.12], [1.507, 2.741, 7.738], [4.868, 5.895, 9.741], [7.848, 6.606, 14.464], [3.735, 9.363, 10.568], [3.376, 8.119, 9.606], [4.685, 7.468, 14.099], [8.226, 3.408, 15.405], [10.684, 0.481, 21.217], [8.936, 9.865, 20.93], [10.671, 0.662, 19.068], [7.184, 9.543, 22.742], [8.935, 7.141, 20.738], [8.932, 1.892, 20.73], [1.071, 3.976, 13.801], [2.011, 2.295, 17.399], [8.604, 0.49, 16.948], [5.433, 8.396, 22.319], [3.117, 10.15, 16.486], [7.42, 3.078, 18.157], [1.933, 8.397, 22.322], [1.932, 4.619, 20.932], [5.607, 0.692, 16.826], [5.433, 9.866, 20.927], [8.933, 3.143, 22.316], [2.18, 6.822, 16.622], [8.934, 4.616, 20.93], [10.223, 5.354, 14.149], [5.994, 6.249, 14.838], [3.685, 1.85, 22.686], [3.688, 7.102, 22.695], [3.093, 4.179, 14.138], [7.184, 5.73, 21.221], [3.765, 0.745, 19.045], [1.618, 8.685, 15.92], [3.631, 6.09, 19.056], [5.431, 4.618, 20.931], [7.18, 7.102, 22.69], [7.182, 1.851, 22.684], [4.554, 3.402, 17.686], [1.226, 3.926, 15.832], [5.43, 7.143, 20.735], [8.471, 8.35, 18.086], [5.431, 1.892, 20.73], [10.68, 1.849, 22.689], [1.933, 9.867, 20.929], [3.683, 0.481, 21.215], [1.93, 7.145, 20.74], [8.903, 5.708, 16.909], [8.951, 1.539, 18.608], [8.935, 8.395, 22.321], [4.648, 3.098, 13.379], [3.682, 9.543, 22.742], [1.93, 1.894, 20.732], [5.432, 3.143, 22.316], [10.685, 9.542, 22.746], [10.681, 7.1, 22.698], [1.867, 6.944, 18.522], [10.683, 5.733, 21.224], [2.013, 0.359, 18.046], [1.932, 3.145, 22.318], [7.185, 0.48, 21.214], [3.682, 5.733, 21.223], [7.001, 9.648, 17.4], [7.026, 9.147, 15.51], [3.95, 1.967, 15.16], [7.137, 0.595, 19.078], [3.252, 3.429, 16.202], [5.467, 6.737, 18.557], [5.404, 1.844, 18.488], [7.182, 4.291, 22.744], [9.901, 3.131, 17.655], [5.537, 8.585, 18.218], [10.504, 6.169, 19.004], [7.34, 5.966, 19.094], [10.683, 4.29, 22.746], [6.827, -0.023, 14.107], [3.681, 4.291, 22.746], [6.422, 1.992, 13.855], [0.768, 3.073, 16.98], [4.278, 0.439, 15.752], [9.637, 0.103, 15.876], [0.293, 9.723, 12.294], [2.429, 8.809, 14.13], [9.109, 1.072, 11.714], [6.908, 3.178, 14.742], [10.253, 7.889, 15.521], [8.432, 3.964, 17.007], [8.865, 6.845, 18.761], [4.77, 10.129, 14.316], [10.134, 0.676, 13.068], [0.582, -0.058, 16.258], [9.036, 0.239, 14.363], [5.712, 6.186, 16.708], [5.766, 4.251, 14.74], [0.597, 2.051, 13.454], [1.618, 8.82, 18.205], [9.401, 6.44, 15.212]]}, "run_times": ["melt and quench of 2 cells with the learned potential PET-MAD, 64 runs (164 atoms): 3,076 to 6,267 s each on 4 vCPUs (AMD EPYC).", "r²SCAN relaxation, 128 runs (164 atoms): 103 to 547 s each on 16 vCPUs (AMD EPYC, Intel Xeon).", "HSE06 single point, 4 runs (164 atoms): 415 to 1,285 s each on 16 vCPUs (AMD EPYC, Intel Xeon)."]}